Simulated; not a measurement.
{"formula": "FePt6Au", "space_group": "P4/mmm", "property": "orbital make-up of the electronic states", "method": {"name": "r²SCAN, with Löwdin's projections of the states", "program": "our DFT code", "known_error": "In our tests on 61 crystals, our DFT code and VASP agreed within 0.05 eV on a centre and 1 point on a share nine times in ten, but another choice of orbitals often changes a share by 10 to 60% of itself, and typically moves a centre by 0.1 eV, or by 0.3 for an early metal's d and 0.7 for a metal's p."}, "notes": ["Our DFT code projects the states on free atoms' orbitals, made orthogonal by Löwdin's method, and our own script averages over energy, so counts and shares are approximate.", "A shell's centre is the mean energy of the middle 80% of its filled states, over all its element's atoms, and its marks are the means around their 10% and 90% points. Its count includes its share of the bonds, so a formally empty shell has one too.", "Energies are from the Fermi level, and states are counted down to −12 eV. A shell may have gaps between its marks, so its centre is a mean and needn't be a level. Weight in a distant band can pull a mark far out, and the centre too.", "Densities of states are of both spins, and are converged to about 5%, except beside narrow peaks and in dips. Those at the Fermi level are averaged over about 0.1 eV, so beside a steep edge they take in its tail.", "The rest of the states lies in shells that aren't named, such as most elements' outer s, or in no orbital, as between the atoms. Most metals' empty p shells aren't projected on, so their neighbours' counts and shares take in part of that weight.", "These states are calculated without spin–orbit coupling, which would split Au 5d and Pt 5d.", "The remaining notes are on the crystal's structure and ground state.", "r²SCAN puts the magnetic metals Cr, Fe and Co too low in energy beside many of their compounds, so one that has been made can seem unstable, most of all where that element is among its competing phases.", "r²SCAN can give a metal moments that are too large, or that the real one lacks, and can choose the wrong order."], "values": {"filled_shells": {"Fe 3d": {"electrons_per_atom": 6.4, "centre_eV": -4.14, "lower_mark_eV": -6.1, "upper_mark_eV": -1.4}, "Pt 5d": {"electrons_per_atom": 9.0, "centre_eV": -3.38, "lower_mark_eV": -6.1, "upper_mark_eV": -0.9}, "Au 5d": {"electrons_per_atom": 9.6, "centre_eV": -4.46, "lower_mark_eV": -6.4, "upper_mark_eV": -1.5}}, "states_at_the_fermi_level_per_eV_per_atom": 0.8, "mean_states_per_eV_per_atom_in_ranges_from_the_fermi_level": {"−1.5 to 0 eV": 1.13, "−0.3 to 0 eV": 0.84, "0 to 0.3 eV": 0.75, "0 to 1.5 eV": 0.68}, "shares_at_the_fermi_level_percent": {"Pt 5d": 79, "Fe 3d": 5, "Au 5d": 4, "the rest": 12}, "states_at_the_fermi_level_per_eV_per_atom_of_its_element": {"Fe 3d": 0.33, "Pt 5d": 0.84, "Au 5d": 0.27}}, "structure": {"cell": {"a": 3.932, "c": 7.881}, "sites": [["Fe", "1a", 0, 0, 0], ["Pt", "1c", 0.5, 0.5, 0], ["Pt", "1d", 0.5, 0.5, 0.5], ["Pt", "4i", 0, 0.5, 0.2375], ["Au", "1b", 0, 0, 0.5]], "relaxed_in": "r²SCAN", "starting_structure": "a calculated one from the Alexandria database"}, "ground_state": {"method": "r²SCAN", "program": "our DFT code", "energy_above_hull_meV_per_atom": 32, "magnetic_order": "ferromagnetic"}, "notes_on_the_results": {"notes": ["Within 1.5 eV of the Fermi level the density of states, per eV and atom and averaged over about 0.1 eV, is highest (1.64) at −1.40 eV. Within 1.5 eV of the Fermi level it is lowest (0.30) at the upper end of that range."]}, "run_times": {"this_property": ["Our DFT code, r²SCAN single point with density of states (8 atoms, 405 k-points, 2,601-point k-mesh for the density of states, spin-polarised): 35 s on 16 vCPUs (AMD EPYC)."]}}